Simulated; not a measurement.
{"formula": "Rb2NiI5", "space_group": "I4mm", "property": "band gap", "method": {"name": "HSE06, without phonons or spin–orbit coupling", "program": "dft", "known_error": "In our tests on 44 magnetic insulators of 3d metals, HSE06 missed the measured gap, mostly an edge of absorption, by 0.7 eV on average, and was usually too wide."}, "notes": ["The least direct gap is taken within one spin.", "Spin–orbit coupling, which is left out, may narrow or close this gap.", "In our tests on 207 iodides, it took 0.2 eV off the gap in the median, and up to 0.5.", "HSE06 can hold up moments and open a false gap in a compound that is really a metal, as many with one d electron or a mixed valence are.", "HSE06 with spin–orbit coupling isn't set up here for magnets.", "Coordinates of k are in the reciprocal axes of the conventional cell.", "The remaining notes are on the crystal's structure and ground state.", "r²SCAN+U+rVV10 can choose the wrong magnetic order, or give one to a crystal that really has none."], "caution": "The crystal's structure or ground state is in some doubt; see the notes after the results.", "values": {"band_gap_eV": 0.2, "gap_type": "indirect", "valence_top_at": "zone-boundary point k = (0.5, 0.5, 0)", "conduction_bottom_at": "zone-boundary point k = (0, 0, 1)", "least_direct_gap_eV": 0.23, "least_direct_gap_at": "zone-boundary point k = (0.5, 0.5, 0)", "band_gap_with_spin_orbit_eV": null, "sizes_of_the_largest_moments_within_atomic_spheres_μB": {"Ni": 1.32}}, "structure": {"cell": {"a": 8.32, "c": 9.521}, "sites": [["Rb", "4b", 0, 0.5, 0], ["Ni", "2a", 0, 0, 0.2084], ["I", "2a", 0, 0, 0.9305], ["I", "8c", 0.2218, 0.2218, 0.2518]], "relaxed_in": "r²SCAN+U+rVV10 (U = 2.4 eV on Ni)", "starting_structure": "a calculated one from the Alexandria database"}, "ground_state": {"method": "r²SCAN+U+rVV10", "program": "dft", "energy_above_hull_meV_per_atom": 92, "band_gap_eV": 0.0, "band_gap_with_spin_orbit_eV": 0.0, "magnetic_order": "ferromagnetic"}, "notes_on_the_results": {"notes": ["Both edges belong to the majority spin.", "The remaining notes are on the crystal's structure and ground state.", "The crystal comes out as a metal with its U, which suits insulators: a U favours moments, and an order of charges or orbitals that would open a gap can be missed.", "Spin–orbit coupling takes the ground state's density of states at the Fermi level from 0.09 to 0.13 per eV per atom."]}, "run_times": {"this_property": ["HSE06 single point with band energies, 2 runs (8 atoms, 75 k-points, spin-polarised): 2.1 min (bands at 8 k-points) and 2.4 min (bands at 4 k-points) on 16 vCPUs (Intel Xeon).", "HSE06 single point with band energies (8 atoms, 75 k-points, bands at 8 k-points, spin-polarised): 63 s on 32 vCPUs (Intel Xeon).", "PBEsol+U single point, 2 runs (8 atoms, 2×2×2 k-mesh, spin-polarised): 6 to 7 s each on 4 vCPUs (Intel Xeon).", "PBEsol+U search for the lowest filling of the orbitals (8 atoms, 2×2×2 k-mesh, spin-polarised, light settings): 27 s on 4 vCPUs (Intel Xeon).", "Together these used 1.8 vCPU-hours."]}}